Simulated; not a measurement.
{"formula": "HfZrFe2", "space_group": "P4/mmm", "property": "orbital make-up of the electronic states", "method": {"name": "r²SCAN, with Löwdin's projections of the states", "program": "our DFT code", "known_error": "In our tests on 61 crystals, our DFT code and VASP agreed within 0.05 eV on a centre and 1 point on a share nine times in ten, but another choice of orbitals often changes a share by 10 to 60% of itself, and typically moves a centre by 0.1 eV, or by 0.3 for an early metal's d and 0.7 for a metal's p."}, "notes": ["Our DFT code projects the states on free atoms' orbitals, made orthogonal by Löwdin's method, and our own script averages over energy, so counts and shares are approximate.", "A shell's centre is the mean energy of the middle 80% of its filled states, over all its element's atoms, and its marks are the means around their 10% and 90% points. Its count includes its share of the bonds, so a formally empty shell has one too.", "Energies are from the Fermi level, and states are counted down to −12 eV, or −17 for Hf 5d and Zr 4d. A shell may have gaps between its marks, so its centre is a mean and needn't be a level. Weight in a distant band can pull a mark far out, and the centre too.", "Densities of states are of both spins, and are converged to about 5%, except beside narrow peaks and in dips. Those at the Fermi level are averaged over about 0.1 eV, so beside a steep edge they take in its tail.", "The rest of the states lies in shells that aren't named, such as most elements' outer s, or in no orbital, as between the atoms. Most metals' empty p shells aren't projected on, so their neighbours' counts and shares take in part of that weight.", "These states are calculated without spin–orbit coupling, which would split Hf 5d.", "The remaining notes are on the crystal's structure and ground state.", "r²SCAN puts the magnetic metals Cr, Fe and Co too low in energy beside many of their compounds, so one that has been made can seem unstable, most of all where that element is among its competing phases.", "r²SCAN can give a metal moments that are too large, or that the real one lacks, and can choose the wrong order."], "structure": {"cell": {"a": 4.49, "c": 3.128}, "sites": [["Hf", "1a", 0, 0, 0], ["Zr", "1c", 0.5, 0.5, 0], ["Fe", "2e", 0, 0.5, 0.5]], "relaxed_in": "r²SCAN", "starting_structure": "a calculated one from the Alexandria database"}, "values": {"filled_shells": {"Hf 5d": {"electrons_per_atom": 3.1, "centre_eV": -2.18, "lower_mark_eV": -3.8, "upper_mark_eV": -0.8}, "Zr 4d": {"electrons_per_atom": 3.2, "centre_eV": -2.19, "lower_mark_eV": -3.9, "upper_mark_eV": -0.8}, "Fe 3d": {"electrons_per_atom": 6.9, "centre_eV": -1.51, "lower_mark_eV": -2.9, "upper_mark_eV": -0.5}}, "states_at_the_fermi_level_per_eV_per_atom": 0.37, "mean_states_per_eV_per_atom_in_ranges_from_the_fermi_level": {"−1.5 to 0 eV": 1.71, "−0.3 to 0 eV": 0.48, "0 to 0.3 eV": 0.36, "0 to 1.5 eV": 0.66}, "shares_at_the_fermi_level_percent": {"Fe 3d": 45, "Hf 5d": 17, "Zr 4d": 17, "the rest": 21}, "states_at_the_fermi_level_per_eV_per_atom_of_its_element": {"Hf 5d": 0.25, "Zr 4d": 0.25, "Fe 3d": 0.33}}, "ground_state": {"method": "r²SCAN", "program": "our DFT code", "energy_above_hull_meV_per_atom": 117, "magnetic_order": "antiferromagnetic"}, "notes_on_the_results": {"notes": ["Within 1.5 eV of the Fermi level the density of states, per eV and atom and averaged over about 0.1 eV, is highest (2.83) at −1.20 eV. It stays above half of that from −1.98 to −0.38 eV, which reaches beyond those 1.5 eV. Within 1.5 eV of the Fermi level it is lowest (0.36) at +0.15 eV."]}, "run_times": {"this_property": ["Our DFT code, r²SCAN single point with density of states (8 atoms, 384 k-points, 2,475-point k-mesh for the density of states, spin-polarised): 31 s on 16 vCPUs (AMD EPYC)."]}}